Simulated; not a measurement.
{"formula": "NaTlZrF6", "space_group": "P-31c", "property": "effective masses", "method": {"name": "r²SCAN without spin–orbit coupling or phonons, as the bare bands' conductivity masses, averaged over each edge's carriers at 300 K", "program": "The DFT code and BoltzTraP2 26.3.1", "known_error": "Without spin–orbit coupling, masses in compounds of Tl, Pb, Bi, Po or At can be far off, and in our tests on two lead chalcogenides were about four times the measured ones or more."}, "notes": ["A carrier's mass is the harmonic mean over directions.", "The distance to the next band is the least at one k-point, among the states within 0.1 eV of the edge.", "Spin–orbit coupling on its heavy atoms can change the masses markedly.", "The remaining notes are on the crystal's structure and ground state.", "The gap of a halide in r²SCAN is typically 25 to 35% too narrow, by our tests.", "With spin–orbit coupling a gap in r²SCAN is usually too narrow, so it needn't be nearer the real one than the gap without."], "structure": {"cell": {"a": 5.864, "c": 11.368}, "sites": [["Na", "2c", "1/3", "2/3", 0.25], ["Tl", "2b", 0, 0, 0], ["Zr", "2d", "2/3", "1/3", 0.25], ["F", "12i", 0.0348, 0.3966, 0.6507]], "relaxed_in": "r²SCAN", "starting_structure": "a calculated one from the Alexandria database"}, "values": {"electron_mass_mₑ": 1.9, "electron_masses_by_direction_mₑ": {"in the ab plane": 2.1, "along c": 1.6}, "electron_density_of_states_mass_mₑ": 2.3, "effective_density_of_conduction_states_at_300_K_per_cm3": 8.5e+19, "conduction_bottom_at": "Γ", "distance_to_the_next_conduction_band_eV": 0.06, "hole_mass_mₑ": 1.9, "hole_masses_by_direction_mₑ": {"in the ab plane": 2.5, "along c": 1.2}, "hole_density_of_states_mass_mₑ": 1.8, "effective_density_of_valence_states_at_300_K_per_cm3": 6.2e+19, "valence_top_at": "Γ", "distance_to_the_next_valence_band_eV": 0.32}, "ground_state": {"method": "r²SCAN", "program": "dft", "energy_above_hull_meV_per_atom": 42, "magnetic_order": "none"}, "run_times": {"this_property": ["r²SCAN single point with band energies, 2 runs (18 atoms, 32 k-points): 11 s (bands at 28 k-points) and 14 s (bands at 20 k-points) on 4 vCPUs (Intel Xeon).", "r²SCAN single point with band energies, 4 runs (18 atoms, 32 k-points): from 5 s (bands at 67 k-points) to 27 s (bands at 320 k-points) on 16 vCPUs, summing to 65 s.", "BoltzTraP2, band interpolation and Boltzmann transport (18 atoms, 10 bands, 225 irreducible k-points): 13 s on 4 vCPUs (AMD EPYC).", "Together these used 20 vCPU-minutes."]}}